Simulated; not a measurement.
{"formula": "ScTi2Fe3", "space_group": "P4/mmm", "property": "magnetic ground state among collinear orders", "method": {"name": "r²SCAN", "program": "dft", "known_error": "On metals of V to Ni other than oxides and halides in our tests, it told rightly whether a magnet has a net moment or is an antiferromagnet in 82 of 96, made strong magnets' net moments 14% too large on average, and gave moments to 13 of 22 that have no magnetic order. Its competing phases and elements may have used any of our builds. Put on one zero, their energies agreed within 0.13 meV per atom in nine of ten, but about one magnetic run in fifty ended in another state."}, "notes": ["The moments are spins alone, and a site's is that within a sphere whose radius is about 0.4 of its atom's shortest bond.", "A label such as Fe1 counts that element's sites, in the structure's order.", "Moments that are too large can reverse the polarisation's sign, as they do in iron.", "r²SCAN puts the magnetic metals Cr, Fe and Co too low in energy beside many of their compounds, so one that has been made can seem unstable, most of all where that element is among its competing phases.", "In our tests r²SCAN made most magnetic metals' net moments too large, a few by over half. A weak moment can be several times too large, and even a large one may not be real."], "caution": "Some of these results are doubtful; see the notes after them.", "values": {"magnetic_order": "ferrimagnetic", "kind_of_order_is_decided_in_this_method": true, "net_moment_μB_per_formula_unit": 2.78, "magnetisation_T": 0.37, "site_moments_μB": {"Sc": -0.48, "Ti": -0.96, "Fe1": 2.3, "Fe2": 2.25}, "spin_polarisation_at_fermi_level_percent": -50, "list_of_orders": [{"order": "the ground state's order (spins opposed in all of the Fe2–Ti pairs at 2.57 Å, none of the Fe1–Fe1 pairs at 3.09 Å and none of the Fe2–Fe2 pairs at 3.56 Å)", "energy_meV_per_magnetic_atom": 0}, {"order": "spins opposed in all of the Fe1–Fe1 pairs at 3.09 Å and all of the Fe2–Fe2 pairs at 3.56 Å (no moment on Ti and 0.8 to 1.0 μB on Fe)", "energy_meV_per_magnetic_atom": 138}, {"order": "spins opposed in all of the Fe1–Fe1 pairs at 3.09 Å and none of the Fe2–Fe2 pairs at 3.56 Å (no moment on Ti and 0.2 to 0.7 μB on Fe)", "energy_meV_per_magnetic_atom": 148}]}, "structure": {"cell": {"a": 3.087, "c": 9.257}, "sites": [["Sc", "1a", 0, 0, 0], ["Ti", "2g", 0, 0, 0.338], ["Fe", "1d", 0.5, 0.5, 0.5], ["Fe", "2h", 0.5, 0.5, 0.1923]], "relaxed_in": "r²SCAN", "starting_structure": "a calculated one from the Alexandria database"}, "ground_state": {"method": "r²SCAN", "program": "dft", "energy_above_hull_meV_per_atom": 107}, "notes_on_the_results": {"notes": ["By their coarse meshes of k-points, the list's energies can be several meV off.", "The polarisation is averaged over about 0.1 eV, and is negative since it favours the minority spin.", "This is the lowest state found from 27 collinear starts. The list's distances and energies, per Fe, are from rougher runs with fewer k-points, on one structure close to the final one. With the two compared states relaxed and with the full k-points, this state lies 20 meV per Fe below parallel spins.", "In the relaxed state with parallel spins, an ion's moment is under half of its size here, so that difference isn't a coupling of the spins."]}}